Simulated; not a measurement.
{"formula": "ZrGeO4", "space_group": "I4_1/a", "property": "point defect", "of": {"defect": "Ho on Zr's site"}, "method": {"name": "r²SCAN supercell at one k-point, searched from several starting structures in PBEsol, corrected for its size, and set against HSE06's band edges, with the 4f electrons of Ho held in the core, as many as Ho³⁺ has", "program": "VASP 6.6.1, with our DFT code for the band edges and the permittivity, and pydefect 0.10.1 for the correction", "known_error": "This sort of defect wasn't checked systematically, but donors' levels deeper than 0.1 eV were 0.4 eV from measured ones on average, and anion vacancies' 0.6 eV; any level at which the 4f shell of Ho gains or loses an electron is missing, and so is any charge that needs one, and localised holes were up to 0.8 eV too deep; formation energies were 0.5 eV off for Schottky and Frenkel pairs, nearly all in halides, and a like calculation of neutral oxygen vacancies was 0.8 eV off."}, "notes": ["Charges from +1 to −1 were calculated, in a supercell of 96 atoms whose images lie 9.7 Å apart. There, at one mean-value k-point, away from Γ, VASP relaxed seven defect structures with PBEsol, and then, with r²SCAN, the best at each charge that the defect held. A relaxation stops, often at its first step in the second functional, once it is predicted to gain under 4 meV more in the first or 8 meV in the second, and that gain is counted. One that runs out of steps may have up to 50 meV left. The size correction (after Kumagai and Oba) uses a static permittivity of 14.5 to 18.4 by axis.", "The 4f electrons of Ho are held in the core, so any band edge, level or trapping that they would bring is left out.", "The remaining notes are on the crystal's structure and ground state.", "The gap in r²SCAN is typically 20 to 30% too narrow, by our tests."], "caution": "Some of these results are doubtful; see the notes after them.", "structure": {"origin_choice": 2, "cell": {"a": 4.872, "c": 10.595}, "sites": [["Zr", "4a", 0, 0.25, 0.125], ["Ge", "4b", 0, 0.25, 0.625], ["O", "16f", 0.172, 0.0166, 0.2935]], "relaxed_in": "r²SCAN", "starting_structure": "a measured one from the Crystallography Open Database"}, "values": {"host_band_gap_eV": 5.78, "stable_charges": [0, -1], "further_charges_may_be_stable": true, "transition_levels": [{"charges": "0/-1", "above_valence_band_eV": 0.89, "below_conduction_band_eV": 4.88, "kind": "hole localised at the defect"}], "formation_energy_with_fermi_level_at_valence_band_top_eV": {"+1": 2.69, "0": 2.08, "-1": 2.98}, "formation_energy_with_fermi_level_in_mid_gap_eV": 0.09, "growth_for_these_energies": {"favours_the_defect": "most", "chemical_potentials_from_elements_at_0_K_eV": {"Ho": -8.65, "Zr": -9.02}, "in_equilibrium_with": ["O₂ gas at 1000 K and 1 bar", "solid Ho₂Ge₂O₇ from the Materials Project"]}, "unpaired_electrons_outside_4f_shells": {"0": 1, "-1": 0}, "capture_of_a_carrier": {"charge_before": 0, "captures": "electron", "zero_phonon_line_eV": 4.88, "relaxation_energy_eV": 1.15, "mean_phonon_energy_meV": 52, "huang_rhys_factor": 21.9, "classical_barrier_to_nonradiative_capture_eV": 3.04, "emission_peak_if_radiative_eV": 3.74, "emission_width_at_300_K_eV": 0.66}}, "ground_state": {"method": "r²SCAN", "program": "our DFT code", "energy_above_hull_meV_per_atom": 0, "magnetic_order": "none"}, "notes_on_the_results": {"notes": ["Aligned by the mean electrostatic potential, HSE06's valence-band top lies 0.79 eV below r²SCAN's, and its conduction-band bottom 0.38 eV above r²SCAN's, whose gap is 4.60 eV with the supercell's settings. Unless it is said below, a deep level stays put while those edges move, so its depth changes by that edge's shift.", "At the level (0/−1) the hole is localised on a single O (one with 1 Ge, 1 Ho and 1 Zr neighbours). Its energy is taken from the orbital that it empties, in the distorted cell with that orbital filled, since r²SCAN would spread it out, and moves with the valence-band top from r²SCAN to HSE06. It isn't known whether the defect can turn positive, since no starting structure put a second hole into the first one's distortion.", "At a charge of −1, it has 8 O at 2.24 to 2.34 Å, where Zr had 8 O at 2.14 to 2.28 Å. At a charge of 0 the defect has the localised hole. 69% of its orbital is on one O. The O's bond to Ge, of 1.76 Å, lengthens by 0.09 Å, its bond to Zr, of 2.21 Å, lengthens by 0.15 Å, and its bond to Ho, of 2.24 Å, lengthens by 0.12 Å.", "At a charge of +1 it or the atoms near it can rearrange, but the best such structure that was found misses being stable by 0.61 eV where it comes nearest: it has 8 O at 2.18 to 2.37 Å, where Zr had 8 O at 2.14 to 2.28 Å.", "At a charge of 0 the defect can capture an electron from the conduction-band bottom, which frees 4.88 eV. The atoms then move, by 2.7 amu^½ Å in mass-weighted distance, and give 1.15 eV to phonons, so the emission peaks at 3.74 eV. Of that relaxation, 0.31 eV is the correction for the cell's size, mostly for the ions' polarisation beyond it. The motion and its forces are only those within the cell. By the forces that set off that motion, the phonons' mean energy is 52 meV, and so the Huang–Rhys factor is 22. That makes the band 0.58 eV wide at half its height in the cold, and 0.66 eV at 300 K. The two states' parabolas cross 3.0 eV up, which is the classical barrier to capture without light. Any error in HSE06's gap passes into these energies. Stiff modes rule the phonons' mean energy, so the Huang–Rhys factor is a lower bound. This isn't the light of a transition within Ho's own d or f shells, which wasn't calculated. The electron is taken from its band's edge, though by this method it first traps itself in this crystal, by perhaps 0.26 eV, which would lower the zero-phonon line by as much. In our tests in GaN, this method's emission peaks were 0.15 to 0.9 eV too low.", "By this method a hole also traps itself in the perfect crystal, by 0.47 eV, so no more than the rest of its depth binds it to the defect.", "O₂ is taken as no richer than at 1000 K and 1 bar, and all else is at 0 K. With the Fermi level less than 2.80 eV below the conduction-band bottom its energy is below zero, so it would form until it had pushed the Fermi level back.", "Only the nearest neighbours are listed, so longer bonds may be left out. HSE06 often makes so wide a gap too narrow, by a few tenths of an eV or, in the widest, by over 2 eV, so levels may lie further from one edge or both than is given, and one just inside the true gap may be missed. The edges' error also passes into the formation energies of charged states, and of those with a shallow or localised carrier."]}, "run_times": {"this_property": ["Our DFT code, r²SCAN single point (12 atoms, 75 k-points): 4 s on 4 vCPUs (Intel Xeon).", "Our DFT code, HSE06 single point with band energies (12 atoms, 4×4×4 k-mesh, bands at 4 k-points): 38 s on 16 vCPUs (AMD EPYC).", "Our DFT code, r²SCAN single point with band energies (12 atoms, 147 k-points, bands at 4 k-points): 8 s on 4 vCPUs (AMD EPYC).", "Our DFT code, r²SCAN DFPT Γ-point phonons, permittivity and Born charges with their ground state (12 atoms, 75 k-points, further k-points of its own for the field's response): 14 s on 16 vCPUs (AMD EPYC).", "pydefect, finite-size charge corrections, 13 runs: 2 to 4 s each on 4 vCPUs (AMD EPYC), summing to 35 s.", "Its runs, timed or not, include those on the perfect crystal, and any on an element, but not those behind its hull of competing phases."]}}